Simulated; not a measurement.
{"material": "amorphous Ti₉₁Ta₉ oxide", "nominal_atomic_percent": {"O": 67.16, "Ta": 2.96, "Ti": 29.89}, "how_its_cells_were_made": "The learned potential PET-MAD-S 1.6 cooled 6 melts of about 99 atoms (starting temperature 2800 to 3200 K) at 62 to 70 K/ps, with its pressure corrected to DFT's, to 45% of their starting temperature, and then to 300 K in a few ps. VASP, in r²SCAN+rVV10 without spin, then relaxed each glass's atoms and volume at 0 K. Springs kept the hot anions from pairing. So fast a quench leaves more disorder than a real glass has, and the composition may really crystallise or unmix.", "cell": "Number 3 of 6. One cell's values scatter about the glass's.", "atoms_in_the_cell": {"O": 65, "Ta": 2, "Ti": 30}, "structure": {"method": "A learned potential's quench, last relaxed in r²SCAN+rVV10 by our DFT code.", "cubic_cell_side_angstrom": 10.269, "positions_angstrom": {"O": [[0.43, 2.74, 6.7], [3.97, 10.26, 9.22], [4.28, 8.15, 7.59], [7.52, 4.56, 7.44], [0.94, 0.69, 4.85], [6.87, 6.98, 8.31], [10.11, 5.28, 6.77], [9.34, 7.51, 9.3], [5.08, 5.33, 1.25], [9.99, 2.9, 3.64], [9.9, 5.81, 4.31], [6.41, 6.97, 5.71], [4.59, 0.3, 3.62], [2.4, 4.71, 7.65], [8.83, 7.35, 6.91], [4.32, 1.44, 1.01], [1.52, 0.65, 8.39], [5.69, 8.2, 10.21], [6.63, 1.88, 4.86], [8.62, 8.55, 2.0], [3.63, 9.12, 1.37], [7.44, 6.44, 3.08], [2.13, 5.92, 0.11], [6.14, 3.11, 9.82], [2.55, 6.24, 2.7], [5.59, 9.62, 5.78], [2.71, 10.09, 6.4], [2.47, 1.27, 2.86], [8.26, 1.07, 2.94], [2.48, 9.05, 3.72], [1.19, 2.88, 9.41], [4.92, 7.75, 3.58], [6.79, 1.91, 7.29], [1.68, 0.73, 0.56], [3.73, 2.12, 4.9], [1.81, 4.13, 4.93], [9.88, 8.23, 4.22], [4.84, 3.96, 6.55], [8.23, 3.86, 1.89], [8.39, 3.58, 5.21], [9.34, 0.73, 8.06], [7.37, 9.45, 7.54], [0.98, 8.17, 1.37], [6.13, 2.73, 2.39], [9.86, 2.09, 1.08], [4.68, 5.63, 8.89], [10.0, 5.08, 9.29], [0.19, 9.08, 6.86], [3.48, 3.59, 10.22], [7.41, 5.4, 10.23], [1.84, 7.13, 5.55], [8.99, 0.75, 5.66], [4.1, 5.79, 4.77], [1.29, 3.81, 1.63], [1.73, 8.16, 8.99], [8.88, 2.81, 9.43], [0.16, 0.15, 2.53], [9.42, 9.93, 10.16], [6.22, 4.35, 4.43], [6.38, 9.77, 2.05], [3.68, 3.73, 2.95], [6.96, 0.54, 10.18], [7.6, 9.47, 4.47], [9.85, 5.9, 1.42], [3.68, 2.24, 8.14]], "Ta": [[3.0, 4.87, 1.36], [5.12, 9.86, 0.53]], "Ti": [[5.96, 6.14, 4.22], [9.11, 8.99, 8.15], [2.87, 9.25, 8.08], [0.05, 7.12, 5.7], [8.31, 10.15, 1.37], [3.98, 4.07, 8.23], [0.78, 4.03, 8.0], [4.44, 1.99, 2.8], [5.99, 8.14, 7.05], [9.43, 10.06, 4.11], [7.82, 2.75, 3.53], [9.13, 6.9, 2.81], [9.77, 4.08, 0.69], [6.51, 4.09, 1.04], [2.99, 1.79, 9.71], [0.09, 1.24, 9.63], [0.52, 0.73, 6.71], [5.91, 6.43, 9.85], [0.74, 7.15, 10.18], [10.22, 4.1, 5.15], [8.52, 5.94, 8.14], [7.34, 1.98, 9.06], [5.86, 9.28, 3.8], [0.82, 2.05, 2.46], [3.01, 7.21, 4.1], [6.68, 3.54, 6.16], [2.83, 0.43, 4.7], [1.93, 9.61, 1.91], [7.12, 0.47, 5.99], [3.56, 3.97, 4.92]]}}, "density": {"method": "The volume that VASP's r²SCAN+rVV10 gave after the learned potential's quench.", "known_error": "It was 4% from the measured density (root mean square) in 45 oxide glasses and dense films.", "g_per_cm3": 4.35}, "thermal_conductivity": {"method": "Calculated by the harmonic theory of Allen and Feldman, in r²SCAN+rVV10 without spin, by our plane-wave PAW DFT code. That relaxed the cell's atoms again at its volume, to 0.003 eV/Å, and found its force constants by perturbation theory, at 500 eV and Γ. They were interpolated to 4×4×4 wavevectors, with the long-ranged forces of the Born charges. A mode's diffusivity sums its couplings to the others by the heat flux, and we gave that sum's delta function a Gaussian's standard deviation of 1.3 meV, which is four spacings of the lower half of the modes. The modes have Bose–Einstein statistics, and the structure is frozen at every temperature. Anharmonicity, the long free paths of sound waves, any electrons' heat and a film's interfaces are left out.", "known_error": "It usually reads low, and it failed its check on films. For about 55 bulk oxide glasses at room temperature, it gave a median 0.8 of the measured value, and 0.65 to 1.1 for eight in ten. About a quarter of those were measured as diffusivities, which we multiplied by our own heat capacities. For 19 oxide and nitride films the median was 0.8 too, but that range was 0.5 to 1.6, and it predicted the changes between one laboratory's films no better than assuming none. In–Zn and In–Ga–Zn oxides read 0.45 to 0.75, and no oxide of Hf or Zr could be checked. Other temperatures are nearly unchecked, and the cold values can be much lower still, as Si₃N₄'s was at 100 K.", "at_300_k_w_per_m_k": 1.28, "along_x_y_and_z_at_300_k_w_per_m_k": [1.23, 1.37, 1.23], "by_temperature_w_per_m_k": {"100 K": 0.557, "150 K": 0.831, "200 K": 1.03, "250 K": 1.17, "300 K": 1.28, "400 K": 1.4, "500 K": 1.48, "600 K": 1.52}}, "dielectric_response": {"method": "Perturbation theory in r²SCAN+rVV10 by our DFT code, on a shifted 2×2×2 mesh, with the ions' part from the harmonic modes at Γ. One soft mode can dominate that part in a cell.", "known_error": "These weren't themselves checked against measurements. In 356 oxide cells both constants were a median 2% above those of a method in VASP, whose static constant erred by about 25% against measured oxides. That one was 1.6 to 1.8 times too high for five of nine films with much La or Zr, and only 0.4 to 0.6 of the four highest measured constants, those of Nb₂O₅, SrTa₂O₆, LaLuO₃ and a bismuth borate.", "electronic_dielectric_constant": 5.83, "static_dielectric_constant": 39.4, "mean_born_charges_e": {"O": -2.74, "Ta": 7.51, "Ti": 5.44}}, "run_times": ["r²SCAN+rVV10 relaxation, perturbation theory with a field and Allen–Feldman sums in our DFT code (97 atoms): 323 s on 16 vCPUs (AMD EPYC)."]}